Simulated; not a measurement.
{"formula": "RuAl", "space_group": "Pm-3m", "property": "dilute substitutional solute", "of": {"solute": "Mg"}, "method": {"name": "r²SCAN supercell, relaxed in a fixed cell and corrected for its strain", "program": "dft", "known_error": "In pure non-magnetic metals, plain r²SCAN missed 22 measured heats of solution by 0.13 eV on average and up to 0.5, 32 changes of volume by 0.6 Å³ and up to 3.8, with transition metals' the worst, and 18 bindings with a vacancy by 0.07 eV and up to 0.2, and all three heats at saturation were 0.3 to 0.7 eV too high; no compound was checked."}, "notes": ["One atom of Mg took the place of one of Ru or Al in a supercell of 64 atoms that repeats every 10.3 Å, and the atoms were relaxed in the fixed cell. Each of two unlike sites was calculated."], "structure": {"cell": {"a": 2.982}, "sites": [["Ru", "1a", 0, 0, 0], ["Al", "1b", 0.5, 0.5, 0.5]], "relaxed_in": "r²SCAN", "starting_structure": "a measured one from the Crystallography Open Database"}, "values": {"replaces": "Ru", "heat_of_solution_from_its_element_eV": 0.48, "chemical_potential_of_the_replaced_atom_for_that_heat_from_its_element_eV": -0.44, "heat_of_solution_at_saturation_eV": 0.62, "change_of_volume_Å3_per_solute_atom": 5.6, "strongest_binding_with_a_neighbouring_vacancy_that_is_not_rare_at_that_chemical_potential_eV": 0.12, "that_vacancy_is_of": "Ru"}, "ground_state": {"method": "r²SCAN", "program": "dft", "energy_above_hull_meV_per_atom": 0, "magnetic_order": "none"}, "notes_on_the_results": {"notes": ["Its heat of solution on Ru is 0.48 eV, counted from hcp Mg (space group P6_3/mmc). That is for the growth of the host that favours the solute most, with a chemical potential, counted from the element at 0 K, of −0.44 eV for Ru, in equilibrium with solid Ru₂Al₃ from the Materials Project. The heat would be 0.51 eV on Al, in the growth that favours each. So those differences needn't be site preferences. The Mg prefers the site of Ru to that of Al by 0.47 eV where the host is grown poorest in Ru, and the site of Al to that of Ru by 0.41 eV where it is poorest in Al. At saturation the heat on Ru is 0.62 eV, with chemical potentials, counted from the elements at 0 K, of −0.01 eV for Mg and −0.32 eV for Ru, in equilibrium with solid MgRu₅Al₆ (structure by analogy). That heat depends on how stable solid MgRu₅Al₆ really is, for which only a predicted structure was used. The higher the heat at saturation, the less dissolves.", "With the Mg on Ru, relaxing moves the nearest atoms: 8 Al by 0.13 Å outwards; 6 Ru by 0.06 Å inwards. The Mg stays on the site, and as nearest neighbours has 8 Al at 2.71 Å and 6 Ru at 2.92 Å. By the cell's stress and the host's bulk modulus, each atom of Mg would swell the crystal by 5.6 Å³, or 42% of a mean atom's volume. For the fixed cell's strain, 0.02 eV has been taken off its energy there. This state has no moments, and no run started with one on the solute.", "On Al the Mg would change the volume by +2.9 Å³, and has 8 Ru at 2.63 Å and 6 Al at 2.96 Å.", "Its binding energy with a vacancy of Ru at 2.98 Å is 0.12 eV, so they attract. There the Mg, which is on Ru, moves 0.06 Å away from the empty site. With other neighbours it is 0.69 eV for Al at 2.58 Å. Each is counted from the solute and the vacancy in cells of their own, with every cell corrected for its strain. A lone vacancy takes 1.32 eV on Ru and 3.53 eV on Al, in the growth for which the heat of solution is given. The vacancies' order may differ at other chemical potentials. No other form of a vacancy was sought, such as one in which another element's atom has moved in or two neighbours have bonded, and that can be much cheaper. A kind that takes over 0.3 eV more than the cheapest is rare, and its binding doesn't count. Some of the cells behind the other figures, with a vacancy of Al, have moments that the real crystal may lack, with a net one of up to 5.2 μB. No binding was calculated with the Mg on Al, where its heat is within 0.1 eV of the lowest.", "No site between the atoms was calculated. Each cell without a vacancy was relaxed again after the Mg had been pushed 0.3 Å off its place, so that no symmetry could hold it. That gained no more than 0.02 eV. The cells with a vacancy kept their starting symmetry. A lower form may still have been missed. Zero-point motion and the entropy of vibrations are left out."]}, "run_times": {"this_property": ["Choice of a supercell: 3 s on 16 vCPUs (AMD EPYC).", "r²SCAN single point, 3 runs (2 atoms, 6,912 k-points): 5 to 6 s each on 4 vCPUs (AMD EPYC), summing to 16 s.", "r²SCAN single point, 12 runs: from 20 s (64 atoms, 3×3×3 k-mesh, spin-polarised) to 4.7 min (63 atoms, 6×6×6 k-mesh, spin-polarised) on 16 vCPUs, summing to 13 min.", "r²SCAN relaxation in a fixed cell, 16 runs (3×3×3 k-mesh): from 12 s (64 atoms, 3 steps) to 4.7 min (64 atoms, 5 steps) on 16 vCPUs, summing to 15 min.", "Together these used 7.6 vCPU-hours.", "Its runs, timed or not, include those on the perfect crystal, but not any shared ones behind its elements' energies and its competing phases."]}}